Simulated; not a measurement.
{"formula": "GaAlP2", "space_group": "P-4m2", "property": "vacancy", "of": {"defect": "P vacancy", "charge": 0}, "method": {"name": "r²SCAN supercell, relaxed in a fixed cell", "program": "dft", "known_error": "In 25 pure metals the vacancy's energy was 0.3 eV from the measured one on average and up to 1.1 eV off, and five vacancies other than O's in compounds with a gap were 0.2 to 1.1 eV too low; no alloy or metallic compound was checked, and of magnetic compounds only two oxides, whose O vacancies were 0.3 and 0.9 eV too high."}, "notes": ["It is in a supercell of 64 atoms that repeats every 10.9 Å.", "In the compound the chemical potential of P is at most its element's, and wherever it is lower, the vacancy costs less by as much.", "Only the neutral defect was calculated, though in a crystal with a gap a charged one may cost less.", "The remaining notes are on the crystal's structure and ground state.", "The gap in r²SCAN is typically 20 to 30% too narrow, by our tests."], "structure": {"cell": {"a": 3.867, "c": 5.464}, "sites": [["Ga", "1a", 0, 0, 0], ["Al", "1c", 0.5, 0.5, 0.5], ["P", "2g", 0, 0.5, 0.2501]], "relaxed_in": "r²SCAN", "starting_structure": "a calculated one from the Materials Project"}, "values": {"formation_energy_with_its_atom_put_in_its_element_eV": 4.31, "the_same_with_no_atom_moved_eV": 4.57, "element_as": "black P (space group Cmce; measured enthalpies usually start from red P or else from white P, which lies higher)", "change_of_net_moment_muB": 1.0}, "ground_state": {"method": "r²SCAN", "program": "dft", "energy_above_hull_meV_per_atom": 4, "magnetic_order": "none"}, "notes_on_the_results": {"notes": ["Relaxing moves the nearest atoms: 2 Al by 0.20 Å inwards on average; 2 Ga by 0.17 Å inwards on average.", "The crystal's gap in r²SCAN is 1.88 eV, and the vacancy leaves 1.0 electrons in it, about 1.0 eV above the valence band. Its empty levels lie down to about 0.3 eV under the conduction band.", "A learned potential (PET-OMat) gave DFT its first guess, and found no other low minimum by pushing the atoms around this vacancy."]}, "run_times": {"this_property": ["The learned potential PET-OMat, relaxations of a supercell with a vacancy (63 atoms, 1 defect position): 27 s on 16 vCPUs (Intel Xeon).", "r²SCAN relaxation in a fixed cell, 3 runs (9 k-points): from 27 s (64 atoms, 4 steps) to 42 s (63 atoms, spin-polarised, 4 steps) on 16 vCPUs (AMD EPYC), summing to 97 s.", "r²SCAN single point, 4 runs (63 atoms, spin-polarised): from 30 s to 39 s (both of those: 9 k-points) on 16 vCPUs (AMD EPYC), summing to 2.4 min.", "r²SCAN single point, 2 runs (4 atoms): 5 s (144 k-points) and 7 s (256 k-points) on 4 vCPUs (AMD EPYC).", "Together these used 71 vCPU-minutes.", "Its runs, timed or not, include those on the perfect crystal, but not any shared ones behind its element's energy."]}}